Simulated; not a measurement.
{"formula": "Ag2In2GeS6", "space_group": "Cc", "property": "surface energy and band edges", "of": {"face": "(2 0 1)", "terminations": ["S, with Ag at 0.43 Å, In at 1.03 Å, S at 1.12 Å and S at 1.40 Å beneath it as cut", "S, with AgS at 1.01 Å and S at 1.47 Å beneath it as cut"]}, "method": {"name": "r²SCAN on a slab", "program": "dft"}, "notes": ["The cut isn't flat, but goes round some atoms.", "The cut breaks 4.4 Ag–S (2.57 to 2.69 Å) and 3.6 In–S (2.49 to 2.52 Å) bonds per nm², for the two new faces together.", "The slab's two sides differ, so its energy and stress are their means, and any pair of numbers is in the order of the terminations.", "The slab is bare and stoichiometric. A learned potential (PET-OMat) chose its cut and starting positions, from which r²SCAN relaxed it, with its middle held.", "The remaining notes are on the crystal's structure and ground state.", "r²SCAN puts Cu's and Ag's filled d levels too high, so such a compound's gap is typically 0.6 to 1.1 eV too narrow, and can close."], "caution": "Some of these results are doubtful; see the notes after them.", "values": {"mean_surface_energy_J_per_m2": null, "ionisation_energy_eV": null, "electron_affinity_eV": null}, "structure": {"cell": {"a": 12.338, "b": 7.255, "c": 12.313, "beta": 109.51}, "sites": [["Ag", "4a", 0, 0.0888, 0], ["Ag", "4a", 0.1991, 0.2845, 0.6499], ["In", "4a", 0.0192, 0.4062, 0.3017], ["In", "4a", 0.3398, 0.0652, 0.9984], ["Ge", "4a", 0.2724, 0.235, 0.2431], ["S", "4a", 0.0085, 0.2613, 0.4812], ["S", "4a", 0.1985, 0.0065, 0.8007], ["S", "4a", 0.2005, 0.2579, 0.0542], ["S", "4a", 0.2207, 0.4841, 0.3175], ["S", "4a", 0.3929, 0.2243, 0.6142], ["S", "4a", 0.4608, 0.2405, 0.2961]], "relaxed_in": "r²SCAN", "starting_structure": "a calculated one from the Materials Project", "slab": {"atoms": 66, "thickness_A": 13.9, "surface_cell": {"a": 7.25, "b": 15.92, "gamma": 103.2}}}, "ground_state": {"method": "r²SCAN", "program": "dft", "energy_above_hull_meV_per_atom": 0, "magnetic_order": "none"}, "notes_on_the_results": {"notes": ["More than 3.5 Å below the face, neighbouring atoms move 0.7 Å against each other as the slab relaxes, so it may no longer be a piece of this crystal. So its figures are unreliable, and none is given as a value.", "The remaining notes are on the crystal's structure and ground state.", "Learned potentials relaxed some other structures of this formula and put them higher, and DFT didn't calculate them, so one may still be lower."], "on_the_method": {"known_error": "None applies, since it gives no value."}}, "run_times": {"this_property": ["The learned potential PET-OMat, first guess at the structure, which DFT may not use (22 atoms): 11 s on 4 vCPUs (AMD EPYC).", "The learned potential PET-OMat, screening and relaxations of candidate slabs, 6 runs (at most 128 atoms): from 59 s (1 face) to 8.8 min (14 faces) on 16 vCPUs, summing to 19 min.", "r²SCAN single point, 33 runs: from 11 s (22 atoms, 56 k-points) to 8.4 min (110 atoms, 32 k-points, cell with vacuum) on 16 vCPUs (AMD EPYC), summing to 83 min.", "r²SCAN single point, 6 runs (22 atoms): from 25 s (3×3×3 k-mesh) to 43 s (30 k-points) on 4 vCPUs (AMD EPYC), summing to 3.5 min.", "r²SCAN relaxation in a fixed cell, 5 runs (cell with vacuum): from 49 s (44 atoms, 6 k-points, 8 steps) to 2.9 min (66 atoms, 15 k-points, 6 steps) on 16 vCPUs (AMD EPYC), summing to 11 min.", "r²SCAN single point with band energies (88 atoms, 8 k-points, bands at 17 k-points, cell with vacuum): 3.1 min on 16 vCPUs (AMD EPYC).", "r²SCAN single point with band energies, 2 runs (22 atoms, bands at 1 k-point): 24 s (15 k-points) and 29 s (36 k-points) on 4 vCPUs (AMD EPYC).", "HSE06 single point (22 atoms, 36 k-points): 38 s on 32 vCPUs (AMD EPYC).", "Together these used 31 vCPU-hours.", "These runs were for 10 cuts of its faces together."]}}